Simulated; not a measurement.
{"material": "amorphous Ca₀.₉B₀.₁O₁.₀₅ on GaN", "family": "amorphous insulators on GaN and silicon carbide", "design": {"channel": "GaN", "host": "Ca", "guest": "B", "share": 0.1, "nitrogen": 0}, "what": "one cell of amorphous Ca₀.₉B₀.₁O₁.₀₅", "formula": "Ca50B6O59", "method": "Quenched from the melt with the learned potential PET-MAD, which also gave the vibrations, and relaxed with its cell in r²SCAN (our DFT code). The gap with vibrations is from one snapshot, so its difference from the gap at rest is noisy. A gap is at Γ. It passes over one filled level for every 20 anions, and up to as many empty ones that are spread over fewer than ten atoms. Our DFT code is version 0.2.0, and VASP is version 6.6.1, in our patched build r10. PET-MAD gives forces in two ways, as the gradient of its energy and by a quicker direct prediction, which needn't agree with it. This cell was quenched with the gradient, and the glasses in the method's own check against measurements with the direct forces. The optical permittivity is from r²SCAN in VASP.", "check_against_measurements": {"summary": "Barriers for holes were compared with 18 photoemission values from three groups, mostly of simple oxides on GaN. A change of insulator within one group's values was 0.63 eV off, against 1.03 eV for predicting no change, but among the metal oxides alone it was hardly better than predicting no change. Barriers for electrons failed the same check (1.6 eV off, no better than no change), and oxynitrides, the interface's own dipole and the other properties are unchecked.", "properties": {"barrier for holes": {"bar": "missed, with an error in a change of 0.63 eV, where 0.5 was allowed and predicting no change gives 1.03", "least_change_taken_as_resolved": "0.65 eV"}}, "failed": {"barrier for electrons": "an error in a change of 1.63 eV, against a bar of 0.50 and 1.60 for predicting no change"}}, "known_limit": "Against 12 measured cases on GaN and SiC, ten of this method's conduction edges were within about 0.8 eV, as often high as low. MgO's was about 3 eV too low, and that of an oxide of Al and Ti 1.5 eV too high. So a change in the barrier for electrons between insulators was no better than predicting none.", "caveats": ["By our own rule, a cell is partly crystallised if its cations' strongest Bragg peak is over half a perfect crystal's. Glassy ones have 0.15 to 0.4 of it, and some lie between.", "The hybrid's gaps of these glasses can miss those of real films by about 2 eV either way. Silica's is 9.9 eV against a measured 8.9 (Afanas'ev and Stesmans, 2000), and MgO's barriers on GaN are 2.3 eV for holes and 0.1 for electrons, against a measured 1.2 and 2.8 (Supardan and colleagues, 2019)."], "quench_ps": 13.8, "partly_crystallised": false, "density_g_cm3": 2.87, "optical_permittivity_zz": 3.174, "gap_ev": {"r2scan": 3.22, "hse06": 4.168, "dielectric_dependent_pbe0": 5.455, "dielectric_dependent_pbe0_with_vibrations": 5.278}, "cations": {"B": {"anions_around": 3.0, "median_bond_angstrom": 1.385}, "Ca": {"anions_around": 5.24, "median_bond_angstrom": 2.339}}, "largest_force_left_ev_angstrom": 0.022, "structure_from_learned_potential": {"lattice_angstrom": [[12.041, 0.0, 0.0], [0.0, 12.041, 0.0], [0.0, 0.0, 12.041]], "sites_fractional": [["B", 0.5174, 0.6028, 0.3402], ["O", 0.7566, 0.9622, 0.8817], ["O", 0.7687, 0.6633, 0.9869], ["Ca", 0.6325, 0.4072, 0.4646], ["O", 0.2153, 0.174, 0.4593], ["O", 0.0462, 0.2813, 0.7561], ["Ca", 0.6371, 0.8494, 0.765], ["B", 0.4244, 0.2065, 0.8008], ["O", 0.9875, 0.7842, 0.604], ["Ca", 0.7418, 0.9156, 0.505], ["O", 0.6041, 0.8222, 0.5858], ["O", 0.3115, 0.3339, 0.0554], ["Ca", 0.6692, 0.3971, 0.1845], ["Ca", 0.878, 0.3918, 0.4404], ["Ca", 0.2453, 0.7164, 0.2615], ["O", 0.0571, 0.9713, 0.3415], ["O", 0.5547, 0.7881, 0.9365], ["Ca", 0.0183, 0.8115, 0.4263], ["Ca", 0.5175, 0.0588, 0.6617], ["O", 0.4568, 0.1108, 0.3287], ["Ca", 0.3962, 0.73, 0.771], ["B", 0.7683, 0.661, 0.1004], ["O", 0.1605, 0.6515, 0.4488], ["O", 0.9956, 0.9062, 0.8447], ["Ca", 0.2417, 0.1526, 0.9702], ["Ca", 0.6166, 0.3433, 0.7064], ["O", 0.3306, 0.3656, 0.3353], ["O", 0.3361, 0.1516, 0.75], ["O", 0.2063, 0.5553, 0.1391], ["O", 0.3386, 0.7828, 0.1091], ["O", 0.016, 0.6848, 0.978], ["O", 0.8025, 0.5646, 0.1547], ["Ca", 0.7141, 0.173, 0.4876], ["O", 0.773, 0.551, 0.4841], ["Ca", 0.3853, 0.2477, 0.4737], ["Ca", 0.9332, 0.0239, 0.9728], ["O", 0.8703, 0.064, 0.541], ["O", 0.4951, 0.5597, 0.0724], ["O", 0.2808, 0.0973, 0.1426], ["Ca", 0.2387, 0.9954, 0.4494], ["Ca", 0.0175, 0.5898, 0.1308], ["O", 0.3151, 0.8584, 0.3539], ["Ca", 0.37, 0.9499, 0.2021], ["O", 0.4446, 0.9115, 0.756], ["O", 0.5397, 0.9548, 0.1206], ["O", 0.4346, 0.0103, 0.4978], ["Ca", 0.668, 0.2298, 0.9633], ["B", 0.5023, 0.0482, 0.4137], ["O", 0.7668, 0.3257, 0.5869], ["Ca", 0.0175, 0.1228, 0.437], ["B", 0.7569, 0.0496, 0.8059], ["Ca", 0.6214, 0.0955, 0.2164], ["Ca", 0.1801, 0.2035, 0.6428], ["Ca", 0.1505, 0.7004, 0.6529], ["O", 0.7324, 0.752, 0.1601], ["Ca", 0.8956, 0.9079, 0.2285], ["O", 0.3497, 0.6707, 0.6025], ["O", 0.2509, 0.3939, 0.5816], ["Ca", 0.1308, 0.8426, 0.9652], ["Ca", 0.8933, 0.2168, 0.6612], ["Ca", 0.1076, 0.0685, 0.1842], ["O", 0.8391, 0.8187, 0.3849], ["Ca", 0.8781, 0.6356, 0.6201], ["O", 0.5767, 0.6881, 0.3862], ["O", 0.0065, 0.2847, 0.5248], ["Ca", 0.6284, 0.6402, 0.5827], ["O", 0.7399, 0.6828, 0.7422], ["O", 0.0422, 0.2469, 0.2649], ["O", 0.5666, 0.5036, 0.3104], ["O", 0.1456, 0.0124, 0.6167], ["O", 0.8052, 0.3122, 0.0567], ["O", 0.7926, 0.0429, 0.1421], ["O", 0.8139, 0.1469, 0.8356], ["O", 0.5338, 0.4795, 0.5997], ["O", 0.5071, 0.1471, 0.8547], ["Ca", 0.8227, 0.4756, 0.9764], ["Ca", 0.0721, 0.4221, 0.6305], ["O", 0.5509, 0.2266, 0.5615], ["Ca", 0.4662, 0.399, 0.9616], ["Ca", 0.1017, 0.5608, 0.8837], ["Ca", 0.9602, 0.2775, 0.9173], ["O", 0.0584, 0.1743, 0.025], ["O", 0.4039, 0.6195, 0.323], ["Ca", 0.3166, 0.5373, 0.4721], ["Ca", 0.4439, 0.8053, 0.4824], ["O", 0.7497, 0.2898, 0.329], ["O", 0.2235, 0.7103, 0.8359], ["O", 0.7021, 0.0354, 0.7074], ["O", 0.0206, 0.925, 0.0973], ["Ca", 0.3744, 0.4791, 0.1968], ["O", 0.0234, 0.5747, 0.7196], ["Ca", 0.1506, 0.3326, 0.3944], ["Ca", 0.3875, 0.2315, 0.1966], ["Ca", 0.1337, 0.3492, 0.1121], ["Ca", 0.9807, 0.9535, 0.6694], ["O", 0.4264, 0.5624, 0.8515], ["O", 0.2622, 0.9774, 0.9257], ["Ca", 0.6921, 0.8958, 0.041], ["O", 0.5618, 0.2598, 0.1186], ["Ca", 0.4449, 0.9508, 0.9447], ["O", 0.6573, 0.41, 0.8916], ["Ca", 0.8732, 0.2156, 0.192], ["Ca", 0.7637, 0.6614, 0.3332], ["Ca", 0.2688, 0.9703, 0.7495], ["B", 0.0732, 0.5967, 0.3966], ["O", 0.023, 0.6533, 0.3102], ["O", 0.6159, 0.0263, 0.4083], ["O", 0.0401, 0.4951, 0.4347], ["O", 0.0109, 0.4394, 0.9998], ["Ca", 0.6055, 0.6062, 0.8978], ["Ca", 0.8933, 0.7503, 0.8607], ["O", 0.4336, 0.3195, 0.7919], ["Ca", 0.3236, 0.6356, 0.9982], ["Ca", 0.3807, 0.4727, 0.6993], ["Ca", 0.5191, 0.7389, 0.128]]}, "structure_after_r2scan": {"lattice_angstrom": [[11.839, -0.456, 0.127], [-0.456, 12.122, 0.08], [0.127, 0.08, 12.166]], "sites_fractional": [["B", 0.5278, 0.6069, 0.3462], ["O", 0.7908, 0.9513, 0.8756], ["O", 0.7621, 0.6651, 0.9886], ["Ca", 0.6325, 0.408, 0.4699], ["O", 0.2137, 0.167, 0.454], ["O", 0.0388, 0.2574, 0.7553], ["Ca", 0.6391, 0.8594, 0.7686], ["B", 0.4017, 0.2224, 0.7862], ["O", 0.9944, 0.7648, 0.5911], ["Ca", 0.7264, 0.903, 0.486], ["O", 0.5905, 0.8147, 0.5995], ["O", 0.3182, 0.3431, 0.077], ["Ca", 0.6753, 0.3983, 0.1906], ["Ca", 0.886, 0.3923, 0.4483], ["Ca", 0.2627, 0.7144, 0.2555], ["O", 0.0586, 0.9639, 0.331], ["O", 0.56, 0.7921, 0.9347], ["Ca", 0.0172, 0.797, 0.4139], ["Ca", 0.509, 0.0667, 0.6702], ["O", 0.448, 0.1024, 0.3346], ["Ca", 0.4021, 0.7318, 0.7539], ["B", 0.7662, 0.6662, 0.1002], ["O", 0.159, 0.6613, 0.4162], ["O", 0.0317, 0.9022, 0.8249], ["Ca", 0.2598, 0.1725, 0.9771], ["Ca", 0.6259, 0.3384, 0.7081], ["O", 0.3363, 0.3717, 0.3445], ["O", 0.3423, 0.1488, 0.7174], ["O", 0.2074, 0.5603, 0.144], ["O", 0.3403, 0.7944, 0.093], ["O", 0.0083, 0.6856, 0.9806], ["O", 0.8009, 0.572, 0.1533], ["Ca", 0.7137, 0.1738, 0.4812], ["O", 0.7773, 0.5467, 0.4942], ["Ca", 0.3808, 0.256, 0.4876], ["Ca", 0.9791, 0.0341, 0.9371], ["O", 0.8559, 0.0446, 0.5438], ["O", 0.4907, 0.5699, 0.0658], ["O", 0.2807, 0.1009, 0.1479], ["Ca", 0.2453, 0.9937, 0.4408], ["Ca", 0.0155, 0.5865, 0.1326], ["O", 0.3266, 0.8586, 0.347], ["Ca", 0.3702, 0.9587, 0.198], ["O", 0.4342, 0.9161, 0.767], ["O", 0.5426, 0.9626, 0.1104], ["O", 0.4327, 0.0019, 0.5066], ["Ca", 0.6606, 0.2433, 0.9639], ["B", 0.4959, 0.0433, 0.418], ["O", 0.7763, 0.32, 0.5936], ["Ca", 0.0152, 0.1035, 0.439], ["B", 0.7647, 0.0516, 0.8257], ["Ca", 0.6156, 0.0993, 0.2192], ["Ca", 0.1729, 0.1889, 0.6386], ["Ca", 0.1535, 0.6985, 0.6477], ["O", 0.7349, 0.7576, 0.1573], ["Ca", 0.8904, 0.9089, 0.2253], ["O", 0.3382, 0.6567, 0.5962], ["O", 0.2535, 0.3792, 0.5799], ["Ca", 0.1371, 0.8413, 0.9728], ["Ca", 0.8832, 0.1957, 0.664], ["Ca", 0.1007, 0.0753, 0.177], ["O", 0.8381, 0.8144, 0.38], ["Ca", 0.8806, 0.6197, 0.6367], ["O", 0.588, 0.6874, 0.4031], ["O", 0.0029, 0.2667, 0.5228], ["Ca", 0.6331, 0.6391, 0.588], ["O", 0.7471, 0.6933, 0.7474], ["O", 0.0436, 0.2434, 0.2592], ["O", 0.5769, 0.5127, 0.3125], ["O", 0.1405, 0.0003, 0.604], ["O", 0.8022, 0.3232, 0.0595], ["O", 0.7889, 0.0492, 0.1665], ["O", 0.8183, 0.1489, 0.8638], ["O", 0.5407, 0.4718, 0.615], ["O", 0.5109, 0.2037, 0.8179], ["Ca", 0.8244, 0.4868, 0.9757], ["Ca", 0.0741, 0.4022, 0.6355], ["O", 0.5551, 0.2318, 0.5514], ["Ca", 0.4587, 0.4065, 0.9582], ["Ca", 0.0997, 0.5747, 0.8809], ["Ca", 0.9625, 0.2848, 0.9195], ["O", 0.0718, 0.1891, 0.0197], ["O", 0.4151, 0.6248, 0.323], ["Ca", 0.2949, 0.5305, 0.4628], ["Ca", 0.4426, 0.7975, 0.4778], ["O", 0.752, 0.2992, 0.3334], ["O", 0.2304, 0.7233, 0.836], ["O", 0.6922, 0.0502, 0.7407], ["O", 0.0061, 0.9301, 0.0787], ["Ca", 0.3786, 0.4837, 0.1985], ["O", 0.0347, 0.558, 0.7151], ["Ca", 0.15, 0.3192, 0.3932], ["Ca", 0.3853, 0.2358, 0.2143], ["Ca", 0.135, 0.3568, 0.1115], ["Ca", 0.9747, 0.9286, 0.6554], ["O", 0.4233, 0.5664, 0.8443], ["O", 0.2559, 0.9959, 0.9305], ["Ca", 0.7065, 0.9177, 0.0455], ["O", 0.5607, 0.2596, 0.1252], ["Ca", 0.4264, 0.9238, 0.9533], ["O", 0.6556, 0.4191, 0.8903], ["Ca", 0.8699, 0.2228, 0.1926], ["Ca", 0.7734, 0.6481, 0.3348], ["Ca", 0.2484, 0.9637, 0.7572], ["B", 0.0701, 0.5852, 0.3928], ["O", 0.9874, 0.6157, 0.3228], ["O", 0.6105, 0.0242, 0.4048], ["O", 0.0685, 0.4831, 0.4438], ["O", 0.016, 0.4468, 0.9987], ["Ca", 0.6081, 0.6133, 0.891], ["Ca", 0.8867, 0.7714, 0.877], ["O", 0.3523, 0.3133, 0.8249], ["Ca", 0.3293, 0.6382, 0.992], ["Ca", 0.3741, 0.4666, 0.7003], ["Ca", 0.5283, 0.7453, 0.1198]]}, "run_times": ["r²SCAN and HSE06 on the channel's crystal in our DFT code (4 atoms): 11 s on 16 vCPUs (Intel Xeon).", "melt and quench of the insulator on the channel with PET-MAD, 10 runs (298 atoms): 792 to 4,414 s each on 16 vCPUs (AMD EPYC, Intel Xeon).", "r²SCAN relaxation of the stack in our DFT code, 10 runs (388 atoms): 609 to 1,426 s each on 16 vCPUs (AMD EPYC, Intel Xeon).", "melt, quench and vibrations of the glass with PET-MAD, on its energy's gradient, 6 runs (115 atoms): 1,707 to 3,964 s each on 4 vCPUs (AMD EPYC, Intel Xeon).", "r²SCAN relaxation of the glass in our DFT code, 6 runs (115 atoms): 150 to 309 s each on 16 vCPUs (AMD EPYC).", "levels of the glass in our DFT code, once with HSE06 and twice with dielectric-dependent PBE0, 6 runs (115 atoms): 280 to 921 s each on 16 vCPUs (AMD EPYC, Intel Xeon)."]}